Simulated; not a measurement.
{"formula": "Sr2Pd3Sn4", "space_group": "Fmmm", "property": "orbital make-up of the electronic states", "method": {"name": "r²SCAN, with Löwdin's projections of the states", "program": "our DFT code", "known_error": "In our tests on 61 crystals, our DFT code and VASP agreed within 0.05 eV on a centre and 1 point on a share nine times in ten, but another choice of orbitals often changes a share by 10 to 60% of itself, and typically moves a centre by 0.1 eV, or by 0.3 for an early metal's d and 0.7 for a metal's p."}, "notes": ["Our DFT code projects the states on free atoms' orbitals, made orthogonal by Löwdin's method, and our own script averages over energy, so counts and shares are approximate.", "A shell's centre is the mean energy of the middle 80% of its filled states, over all its element's atoms, and its marks are the means around their 10% and 90% points. Its count includes its share of the bonds, so a formally empty shell has one too.", "Energies are from the Fermi level, and states are counted down to −12 eV, or −17 for Sn 5s and Sn 5p. A shell may have gaps between its marks, so its centre is a mean and needn't be a level. Weight in a distant band can pull a mark far out, and the centre too.", "Densities of states are of both spins, and are converged to about 5%, except beside narrow peaks and in dips. Those at the Fermi level are averaged over about 0.1 eV, so beside a steep edge they take in its tail.", "The rest of the states lies in shells that aren't named, such as most elements' outer s, or in no orbital, as between the atoms. Most metals' empty p shells aren't projected on, so their neighbours' counts and shares take in part of that weight.", "The empty d shell of Sr is projected on for the shares, and not for the counts.", "The d shell of Sr is wide enough to take in part of the neighbours' states, so its weight at the Fermi level can be too high.", "These states are calculated without spin–orbit coupling, which would split Sn 5p."], "values": {"filled_shells": {"Pd 4d": {"electrons_per_atom": 9.4, "centre_eV": -3.14, "lower_mark_eV": -4.5, "upper_mark_eV": -1.8}, "Sn 5s": {"electrons_per_atom": 1.6, "centre_eV": -7.17, "lower_mark_eV": -9.3, "upper_mark_eV": -2.1}, "Sn 5p": {"electrons_per_atom": 2.8, "centre_eV": -2.65, "lower_mark_eV": -5.9, "upper_mark_eV": -0.5}}, "states_at_the_fermi_level_per_eV_per_atom": 0.49, "mean_states_per_eV_per_atom_in_ranges_from_the_fermi_level": {"−1.5 to 0 eV": 0.49, "−0.3 to 0 eV": 0.56, "0 to 0.3 eV": 0.4, "0 to 1.5 eV": 0.45}, "shares_at_the_fermi_level_percent": {"Sn 5p": 49, "Sr 4d": 19, "Pd 4d": 17, "Sn 5s": 5, "the rest": 10}, "states_at_the_fermi_level_per_eV_per_atom_of_its_element": {"Sr 4d": 0.41, "Pd 4d": 0.25, "Sn 5s": 0.056, "Sn 5p": 0.54}}, "structure": {"cell": {"a": 5.975, "b": 10.656, "c": 13.658}, "sites": [["Sr", "8i", 0, 0, 0.368], ["Pd", "4a", 0, 0, 0], ["Pd", "8e", 0.25, 0.25, 0], ["Sn", "16m", 0, 0.1714, 0.1529]], "relaxed_in": "r²SCAN", "starting_structure": "a calculated one from the Alexandria database"}, "ground_state": {"method": "r²SCAN", "program": "our DFT code", "energy_above_hull_meV_per_atom": 125, "magnetic_order": "none"}, "notes_on_the_results": {"notes": ["Within 1.5 eV of the Fermi level the density of states, per eV and atom and averaged over about 0.1 eV, is highest (0.62) at −1.20 eV. Within 1.5 eV of the Fermi level it is lowest (0.35) at −0.45 eV."]}, "run_times": {"this_property": ["Our DFT code, r²SCAN single point with density of states, 2 runs (9 atoms, 7×7×7 k-mesh, 14×14×14 k-mesh for the density of states): 42 to 61 s each on 16 vCPUs.", "Of these, the runs added for the analysis of the shells (methods run: r²SCAN) used 11 vCPU-minutes.", "Of these, the runs added for the analysis of the Fermi level (methods run: r²SCAN) used 16 vCPU-minutes.", "A calculation may also rest on runs that weren't added for it."]}}